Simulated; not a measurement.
{"formula": "Na3MnRh2S6", "space_group": "C2/m", "property": "band gap", "method": {"name": "HSE06, without phonons or spin–orbit coupling", "program": "dft", "known_error": "In our tests on 44 magnetic insulators of 3d metals, HSE06 missed the measured gap, mostly an edge of absorption, by 0.7 eV on average, and was usually too wide."}, "notes": ["Whether the gap is direct is judged in the zone of the magnetic cell, which is twice as large as the crystal's primitive cell and folds its bands.", "HSE06 can hold up moments and open a false gap in a compound that is really a metal, as many with one d electron or a mixed valence are.", "The remaining notes are on the crystal's structure and ground state.", "r²SCAN can choose the wrong magnetic order, or give one to a crystal that really has none."], "caution": "The crystal's structure or ground state is in some doubt; see the notes after the results.", "values": {"band_gap_eV": 0.99, "gap_type": "indirect", "least_direct_gap_eV": 1.07}, "structure": {"cell": {"a": 6.285, "b": 10.718, "c": 6.735, "beta": 108.7}, "sites": [["Na", "2a", 0, 0, 0], ["Na", "4g", 0, 0.3347, 0], ["Mn", "2d", 0, 0.5, 0.5], ["Rh", "4h", 0, 0.1666, 0.5], ["S", "4i", 0.2177, 0, 0.7056], ["S", "8j", 0.236, 0.3326, 0.6916]], "relaxed_in": "r²SCAN", "starting_structure": "a calculated one from the Alexandria database"}, "ground_state": {"method": "r²SCAN", "program": "dft", "energy_above_hull_meV_per_atom": 27, "band_gap_eV": 0.26, "magnetic_order": "antiferromagnetic"}, "notes_on_the_results": {"notes": ["The remaining notes are on the crystal's structure and ground state.", "Calculated moments can open a gap as narrow as this crystal's in one that is really a metal, as r²SCAN's do in TaSe₂, though a real gap may also be wider."]}, "run_times": {"this_property": ["HSE06 single point with band energies (24 atoms, 24 k-points, bands at 5 k-points, spin-polarised): 1.7 min on 16 vCPUs (Intel Xeon).", "HSE06 single point with band energies (24 atoms, 24 k-points, bands at 5 k-points, spin-polarised): 40 s on 32 vCPUs (Intel Xeon).", "PBEsol+U single point, 2 runs (24 atoms, 9 k-points, spin-polarised): 11 to 12 s each on 4 vCPUs (Intel Xeon).", "PBEsol+U search for the lowest filling of the orbitals (24 atoms, 9 k-points, spin-polarised, light settings): 18 s on 4 vCPUs (Intel Xeon).", "Together these used 51 vCPU-minutes."]}}